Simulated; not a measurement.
{"material": "AlN with Sb on 4.17% of the cation sites, stress-free", "series": ["AlN with 2 X on cation sites, in a cell of 48 formula units, stress-free: the element X changes", "AlN with n Sb on cation sites, in a cell of 48 formula units, stress-free: the number n changes"], "method": "Plane-wave PAW DFT in our DFT code, with static nuclei, in a neutral periodic cell of 48 formula units, Al46Sb2N48. Structures were searched with the learned potential PET-MAD, which also proposed the steps, and relaxed on r²SCAN+rVV10's forces at the k-point (¼, ¼, ¼). Values in r²SCAN, PBEsol and LDA are each relaxed again in that functional, on its own lattice, and HSE06's are single points on the r²SCAN+rVV10 structures. Energies, gaps and charges are taken on four k-points that include Γ, after a search for lower electronic states, which also tries spin in the main method, and in the others if the gap is narrow. A gap is between the last filled and the first empty level there, a defect's included. The smooth cutoff is centred at 570 eV, or 510 eV in HSE06. The cell's size and c/a are free, and it keeps its hexagonal or cubic shape. The cations are in one fixed quasi-random arrangement. Coordinations are Hoppe's effective ones, with their weighted bond lengths. The layered structure is the wurtzite's own cell, relaxed with each column's mean buckling held at zero, so it needn't be a minimum. Rock salt and zinc blende have a quasi-random arrangement of their own. Two cells' levels are lined up by the mean electrostatic potential at their N atoms. There is no vibrational, surface or interface energy.", "known_errors": ["The checks against measurements give mean differences, for r²SCAN+rVV10 unless another method is named. Our marks were set beforehand. A value's is in brackets, and changes between compositions or stresses have to be within 50% of their size, with 80% going the right way.", "The lattice constant a, against AlScN and GaScN films: 0.8% off on 13 values (mark 1%); the changes are 31% off; 9 of 9 go the right way. This met our marks.", "The ratio c/a, against AlScN, AlBN, GaScN and ZnMgO films: 0.9% off on 20 values (mark 1.5%); the changes are 33% off; 12 of 12 go the right way. This met our marks.", "The HSE06 gap, against AlScN, AlBN, AlYN and ZnMgO films: 12% off on 13 values (mark 10%); the changes are 39% off; 7 of 8 go the right way. This missed our marks.", "The dopant's share past which rock salt is lower than wurtzite, against where it first appears in films: 33% off on 4 values (mark 25%). This missed our marks. It's 49% against 35 to 40% in AlScN, 37% against 58% in ZnMgO, and 19% against 30% in AlCrN.", "Other dopants weren't checked, nor the effects of vacancies or strain.", "VASP's r²SCAN+rVV10 differs by 1% on 7 energies (of 339 meV per formula unit on average).", "In undoped crystals, on 33 energies (of 350 meV per formula unit on average), the differences from the RPA are 3% for r²SCAN+rVV10, 5% for r²SCAN, 9% for PBEsol, 6% for LDA and 4% for HSE06.", "A doped cell's stress-free phases are searched twice, the second time harder. So a lower form may remain.", "Another quasi-random arrangement of the dopants changed 36 energies between phases by 5% on average, and 27 meV per formula unit at most."], "energy_over_the_wurtzite_phase_meV_per_formula_unit": {"layered hexagonal (held flat)": {"r²SCAN+rVV10": 274.1, "r²SCAN": 283.9, "PBEsol": 231.4, "LDA": 231.6, "HSE06": 271.8, "methods_agree_on_the_sign": "yes"}, "rock salt": {"r²SCAN+rVV10": 401.7, "r²SCAN": 442.4, "PBEsol": 293.2, "LDA": 285.4, "HSE06": 391.0, "methods_agree_on_the_sign": "yes"}, "zinc blende": {"r²SCAN+rVV10": 51.0, "r²SCAN": 52.1, "PBEsol": 47.6, "LDA": 48.7, "HSE06": 56.5, "methods_agree_on_the_sign": "yes"}}, "lowest_of_these": {"r²SCAN+rVV10": "wurtzite", "r²SCAN": "wurtzite", "PBEsol": "wurtzite", "LDA": "wurtzite", "HSE06": "wurtzite"}, "changes": {"from": "AlN, stress-free", "the layered hexagonal (held flat) phase's energy over the wurtzite phase's, in meV per formula unit": {"r²SCAN+rVV10": 56.7, "r²SCAN": 56.5, "PBEsol": 46.7, "LDA": 50.4, "HSE06": 55.9, "methods_agree_on_the_sign": "yes"}, "the rock salt phase's energy over the wurtzite phase's, in meV per formula unit": {"r²SCAN+rVV10": 100.8, "r²SCAN": 100.2, "PBEsol": 84.5, "LDA": 91.4, "HSE06": 100.6, "methods_agree_on_the_sign": "yes"}, "the zinc blende phase's energy over the wurtzite phase's, in meV per formula unit": {"r²SCAN+rVV10": 3.1, "r²SCAN": 3.8, "PBEsol": 3.1, "LDA": 3.6, "HSE06": 4.2, "methods_agree_on_the_sign": "yes"}, "the wurtzite phase's gap, in eV": {"r²SCAN+rVV10": -2.48, "r²SCAN": -2.46, "PBEsol": -2.13, "LDA": -2.41, "HSE06": -2.66, "methods_agree_on_the_sign": "yes"}, "the wurtzite phase's last filled and first empty levels, in eV": {"HSE06": [2.12, -0.54]}}, "phases": {"wurtzite": {"search": "PET-MAD relaxed 51 starts, of which 51 kept this phase, and r²SCAN+rVV10 refined 2.", "r²SCAN+rVV10": {"a_A": 3.119, "c_A": 5.048, "c_over_a": 1.619, "mean_u": 0.3858, "least_and_most_buckling_of_a_column_A": [0.13, 0.63], "volume_per_cation_site_A3": 21.26, "by_element": {"Al": {"coordination": 4.0, "bond_A": 1.897, "bader_charge_e": 2.5}, "Sb": {"coordination": 3.1, "bond_A": 2.094, "bader_charge_e": 1.48}, "N": {"coordination": 3.9, "bond_A": 1.9, "bader_charge_e": -2.46}}}, "r²SCAN": {"a_A": 3.122, "c_A": 5.054}, "PBEsol": {"a_A": 3.128, "c_A": 5.054}, "LDA": {"a_A": 3.103, "c_A": 5.014}, "gap_eV": {"r²SCAN+rVV10": 2.41, "r²SCAN": 2.44, "PBEsol": 1.98, "LDA": 2.01, "HSE06": 2.97}}, "layered hexagonal (held flat)": {"r²SCAN+rVV10": {"a_A": 3.319, "c_A": 4.192, "c_over_a": 1.263, "mean_u": 0.5, "least_and_most_buckling_of_a_column_A": [0.0, 0.0], "volume_per_cation_site_A3": 19.99, "by_element": {"Al": {"coordination": 4.6, "bond_A": 1.951, "bader_charge_e": 2.52}, "Sb": {"coordination": 4.9, "bond_A": 2.198, "bader_charge_e": 1.62}, "N": {"coordination": 4.5, "bond_A": 1.955, "bader_charge_e": -2.49}}}, "r²SCAN": {"a_A": 3.322, "c_A": 4.2}, "PBEsol": {"a_A": 3.332, "c_A": 4.209}, "LDA": {"a_A": 3.308, "c_A": 4.168}, "gap_eV": {"r²SCAN+rVV10": 1.78, "r²SCAN": 1.82, "PBEsol": 1.63, "LDA": 1.68, "HSE06": 2.32}, "last_filled_and_first_empty_levels'_shifts_from_the_wurtzite_phase_eV": {"HSE06": [0.92, 0.27]}}, "rock salt": {"search": "PET-MAD relaxed 51 starts, of which 51 kept this phase, and r²SCAN+rVV10 refined 2.", "r²SCAN+rVV10": {"a_A": 4.092, "volume_per_cation_site_A3": 17.13, "by_element": {"Al": {"coordination": 5.9, "bond_A": 2.033, "bader_charge_e": 2.54}, "Sb": {"coordination": 6.0, "bond_A": 2.224, "bader_charge_e": 1.71}, "N": {"coordination": 5.9, "bond_A": 2.037, "bader_charge_e": -2.5}}}, "r²SCAN": {"a_A": 4.097}, "PBEsol": {"a_A": 4.102}, "LDA": {"a_A": 4.068}, "gap_eV": {"r²SCAN+rVV10": 2.52, "r²SCAN": 2.53, "PBEsol": 1.96, "LDA": 1.99, "HSE06": 2.96}, "last_filled_and_first_empty_levels'_shifts_from_the_wurtzite_phase_eV": {"HSE06": [1.44, 1.43]}}, "zinc blende": {"search": "PET-MAD relaxed 51 starts, of which 51 kept this phase, and r²SCAN+rVV10 refined 2.", "r²SCAN+rVV10": {"a_A": 4.394, "volume_per_cation_site_A3": 21.22, "by_element": {"Al": {"coordination": 4.0, "bond_A": 1.896, "bader_charge_e": 2.49}, "Sb": {"coordination": 4.0, "bond_A": 2.13, "bader_charge_e": 1.41}, "N": {"coordination": 3.9, "bond_A": 1.901, "bader_charge_e": -2.45}}}, "r²SCAN": {"a_A": 4.4}, "PBEsol": {"a_A": 4.406}, "LDA": {"a_A": 4.372}, "gap_eV": {"r²SCAN+rVV10": 1.05, "r²SCAN": 1.09, "PBEsol": 0.59, "LDA": 0.57, "HSE06": 1.46}, "last_filled_and_first_empty_levels'_shifts_from_the_wurtzite_phase_eV": {"HSE06": [0.76, -0.75]}}}, "r²SCAN+rVV10_structure_of_the_wurtzite_phase": {"cell_A": [[9.356, 0.0, 0.0], [0.0, 10.803, 0.0], [0.0, 0.0, 10.095]], "fractional_positions": {"Al": "0.9968 0.0012 0.0035; 0.1632 0.2541 0.0031; 0.0002 0.1676 0.2515; 0.1657 0.4178 0.2517; 0.9987 0.0000 0.4999; 0.1653 0.2537 0.4999; 0.0022 0.1661 0.7502; 0.1663 0.4178 0.7501; 0.9992 0.4995 0.0010; 0.1646 0.7455 0.0040; 0.0014 0.6669 0.2499; 0.1666 0.9168 0.2370; 0.9975 0.5004 0.5003; 0.1649 0.7477 0.4995; 0.0034 0.6657 0.7530; 0.1612 0.9140 0.7648; 0.3311 0.0012 0.9760; 0.5024 0.2532 0.0034; 0.3321 0.1680 0.2360; 0.4994 0.4144 0.2497; 0.5009 0.2524 0.4993; 0.3313 0.1717 0.7654; 0.4966 0.4134 0.7529; 0.3323 0.4994 0.0005; 0.5012 0.7464 0.9876; 0.3315 0.6655 0.2504; 0.4995 0.9177 0.2319; 0.3344 0.5011 0.5008; 0.4992 0.7491 0.5138; 0.3296 0.6676 0.7525; 0.5005 0.9194 0.7660; 0.6700 0.0023 0.0022; 0.8338 0.2489 0.0003; 0.6674 0.1663 0.2513; 0.8340 0.4135 0.2492; 0.6696 0.9972 0.4983; 0.8331 0.2490 0.5010; 0.6650 0.1664 0.7490; 0.8363 0.4120 0.7532; 0.6677 0.4990 0.9850; 0.8341 0.7516 0.9840; 0.8358 0.9192 0.2499; 0.6676 0.4953 0.5157; 0.8373 0.7513 0.5158; 0.6670 0.6663 0.7268; 0.8346 0.9212 0.7520", "Sb": "0.3386 0.9989 0.5048; 0.6689 0.6661 0.2562", "N": "0.9988 0.0033 0.1912; 0.1625 0.2533 0.1908; 0.0006 0.1669 0.4411; 0.1660 0.4195 0.4409; 0.0032 0.0007 0.6889; 0.1682 0.2507 0.6897; 0.0009 0.1667 0.9399; 0.1650 0.4185 0.9399; 0.9984 0.5005 0.1916; 0.1671 0.7468 0.1918; 0.9967 0.6668 0.4399; 0.1580 0.9120 0.4272; 0.9992 0.4997 0.6892; 0.1662 0.7517 0.6887; 0.0016 0.6631 0.9399; 0.1547 0.9097 0.9533; 0.3321 0.0012 0.1831; 0.5034 0.2501 0.1911; 0.3325 0.1783 0.4256; 0.5026 0.4191 0.4401; 0.3285 0.0026 0.7718; 0.4957 0.2472 0.6890; 0.3325 0.1791 0.9537; 0.4970 0.4167 0.9400; 0.3335 0.4991 0.1915; 0.4903 0.7497 0.1749; 0.3356 0.6681 0.4406; 0.5148 0.9049 0.4210; 0.3333 0.5008 0.6897; 0.4886 0.7586 0.7016; 0.3298 0.6645 0.9398; 0.5097 0.9149 0.9525; 0.6705 0.0016 0.1900; 0.8337 0.2484 0.1907; 0.6660 0.1651 0.4411; 0.8310 0.4162 0.4397; 0.6638 0.9991 0.6883; 0.8345 0.2468 0.6896; 0.6662 0.1681 0.9391; 0.8372 0.4135 0.9404; 0.6670 0.4888 0.1748; 0.8448 0.7568 0.1740; 0.6682 0.6649 0.5253; 0.8351 0.9137 0.4402; 0.6668 0.4865 0.7031; 0.8448 0.7564 0.7033; 0.6681 0.6653 0.9310; 0.8331 0.9217 0.9386"}}, "run_times": ["one phase's search with PET-MAD, and its r²SCAN+rVV10 relaxations in our DFT code, 6 runs (96 atoms): 230 to 894 s each on 8 vCPUs (Intel Xeon).", "one route's r²SCAN+rVV10 relaxations and elastic bands in our DFT code, with starts and steps from PET-MAD (96 atoms): 15,075 s on 8 vCPUs (Intel Xeon).", "r²SCAN+rVV10 single points in our DFT code, with a search for lower electronic states and Bader charges (96 atoms): 495 s on 8 vCPUs (AMD EPYC 9755).", "the phases, bands and saddle relaxed again in r²SCAN, in our DFT code, with steps from PET-MAD (96 atoms): 5,864 s on 8 vCPUs (AMD EPYC 9755).", "r²SCAN single points in our DFT code, with a search for lower electronic states (96 atoms): 169 s on 8 vCPUs (AMD EPYC 9755).", "the phases, bands and saddle relaxed again in PBEsol, in our DFT code, with steps from PET-MAD (96 atoms): 4,100 s on 8 vCPUs (AMD EPYC 9755).", "PBEsol single points in our DFT code, with a search for lower electronic states (96 atoms): 176 s on 8 vCPUs (AMD EPYC 9755).", "the phases, bands and saddle relaxed again in LDA, in our DFT code, with steps from PET-MAD (96 atoms): 3,444 s on 8 vCPUs (AMD EPYC 9755).", "LDA single points in our DFT code, with a search for lower electronic states (96 atoms): 310 s on 8 vCPUs (AMD EPYC 9755).", "HSE06 single points in our DFT code, with a search for lower electronic states (96 atoms): 50 s on one H100."]}